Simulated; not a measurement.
{"formula": "Na3Sr3GaP4", "space_group": "P6_3mc", "property": "electronic permittivity and Born charges", "method": {"name": "HSE06 perturbation theory, with the ions held, on the structure from r²SCAN+rVV10", "program": "dft", "known_error": "In our tests of HSE06 on 19 crystals without moments, the electronic permittivity was typically 2% from the measured one, and at worst 35% too low."}, "notes": ["The indices and the reflectance, at normal incidence, hold well below the gap and above the vibrations, and the polarisability is by Clausius and Mossotti's relation. A single permittivity is a mean over directions, and the single index and the reflectance follow from the mean electronic permittivity. The principal indices are listed lowest first, and the birefringence is their spread.", "Tensors have x along a and y in the plane of a and b, and a Born tensor is that of the atom at its site's listed position, with a row for each direction of the field. An element's sites are numbered in the structure's order.", "The structure's stability wasn't tested in HSE06."], "caution": "Some of these results are doubtful; see the notes after them.", "structure": {"cell": {"a": 9.335, "c": 7.356}, "sites": [["Na", "6c", 0.1342, 0.8658, 0], ["Sr", "6c", 0.4775, 0.5225, 0.3311], ["Ga", "2b", "1/3", "2/3", 0.7061], ["P", "2b", "1/3", "2/3", 0.0445], ["P", "6c", 0.1904, 0.8096, 0.6117]], "relaxed_in": "r²SCAN+rVV10", "starting_structure": "a measured one from the Crystallography Open Database"}, "values": {"electronic_permittivity": 6.45, "refractive_index": 2.54, "principal_refractive_indices": [2.506, 2.506, 2.608], "birefringence": 0.102, "reflectance_below_the_gap": 0.189, "electronic_polarisability_Å3_per_formula_unit": 42.7, "electronic_permittivity_tensor": [[6.28, 0, 0], [0, 6.28, 0], [0, 0, 6.8]], "born_charges_e": [{"site": "Na", "mean": 1.12, "tensor": [[1.07, 0.23, -0.09], [0.23, 1.33, 0.05], [-0.21, 0.12, 0.95]]}, {"site": "Sr", "mean": 2.15, "tensor": [[2.41, -0.77, -0.51], [-0.77, 1.53, 0.29], [-0.17, 0.1, 2.52]]}, {"site": "Ga", "mean": 1.71, "tensor": [[1.61, 0, 0], [0, 1.61, 0], [0, 0, 1.92]]}, {"site": "P1", "mean": -3.11, "tensor": [[-2.62, 0, 0], [0, -2.62, 0], [0, 0, -4.1]]}, {"site": "P2", "mean": -2.81, "tensor": [[-2.81, -0.05, -0.31], [-0.05, -2.87, 0.18], [-0.21, 0.12, -2.74]]}]}, "ground_state": {"method": "r²SCAN+rVV10", "program": "dft", "energy_above_hull_meV_per_atom": 0, "magnetic_order": "none"}, "notes_on_the_results": {"notes": ["Those differ slightly, which adds to the error of any difference between the runs, and can by itself fail a check.", "The field's k-mesh was a little too coarse. So HSE06's response is corrected by two thirds of the change that r²SCAN shows from that mesh to a converged one, since HSE06's electronic permittivity changed by about that share in our tests. Uncorrected, the mean electronic permittivity is 6.38.", "Where the gap without exact exchange is narrow or closed, as it is here, HSE06's electronic permittivity can be far off.", "The remaining notes are on the crystal's structure and ground state.", "At its size, the gap in r²SCAN+rVV10 is typically 20 to 40% too narrow, by our tests, and can be under half the real one."]}, "run_times": {"this_property": ["HSE06 single point (22 atoms, 3×3×3 k-mesh): 38 s on 16 vCPUs (AMD EPYC).", "HSE06 DFPT permittivity and Born charges with their ground state (22 atoms, 3×3×3 k-mesh): 14 min on 32 vCPUs (AMD EPYC).", "r²SCAN DFPT permittivity and Born charges with their ground state (22 atoms, 3×3×3 k-mesh): 1.7 min on 16 vCPUs (AMD EPYC).", "r²SCAN DFPT permittivity and Born charges with their ground state (22 atoms, 80 k-points, further k-points of its own for the field's response): 71 s on 16 vCPUs (AMD EPYC).", "Together these used 8.2 vCPU-hours."]}}